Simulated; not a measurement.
{"formula": "VMoCo6", "space_group": "P4/mmm", "property": "optical response and colour of a metal", "method": {"name": "r²SCAN", "program": "dft", "known_error": "In our tests on 21 metals, its reflectance near 633 nm missed the measured one by 4 percentage points in the median, but by 19 to 28 in copper, TiN and AuAl₂, and in an earlier test by 38 in VN."}, "notes": ["The spectrum is that of independent particles, without local fields or spin–orbit coupling. The free electrons' damping isn't calculated, but taken as 0.1 eV. The transitions between bands are smeared by 0.1 eV, and their lifetimes, which would smooth peaks and dips, are left out.", "A reflectance is a flat surface's at normal incidence, and the colour is that of its mirror reflection in daylight. They and ε are means over polarisations. The film is free-standing and has that mean ε, and the sunlight is AM1.5G. The sphere is far smaller than the wavelength, and a value for a range is a mean over photon energy.", "These are the figures of the magnetic order that is given, and can change much with that order. The plasma energy and colour can be far off if the moments are false.", "The lowest plasmon is taken as the first energy at which ε₁ rises through zero with an ε₂ under 2, or under 5 if that zero is sharp. The strongest peak of energy loss can lie far higher. Over 8 eV ε₁ often grazes zero, so the plasmon can be many eV wide, and another zero could have counted. Its energy hasn't been tested against measurement.", "The remaining notes are on the crystal's structure and ground state.", "r²SCAN puts the magnetic metals Cr, Fe and Co too low in energy beside many of their compounds, so one that has been made can seem unstable, most of all where that element is among its competing phases.", "r²SCAN can give a metal moments that are too large, or that the real one lacks, and can choose the wrong order."], "values": {"unscreened_plasma_energy_of_free_electrons_eV": 3.6, "polarisation_of_plasmon_and_onset": "none, as they are those of the mean ε", "lowest_plasmon_eV": 13.45, "interband_onset_eV": null, "reflectance_percent": {"450 nm": 67, "550 nm": 69, "633 nm": 69, "650 nm": 69}, "permittivity_at_633_nm": {"ε1": -4.2, "ε2": 52}, "interband_ε2": {"0.5 eV": 29, "0.75 eV": 46, "1 eV": 70, "1.25 eV": 72, "1.5 eV": 70, "2 eV": 51, "3 eV": 32, "5 eV": 6.3}, "plasmonic_quality_−ε1/ε2_at_633_nm": 0.08, "colour_CIELAB": {"L*": 86, "a*": 0, "b*": 1, "C*": 1}, "sunlight_absorbed_by_an_opaque_piece_percent": 31, "daylight_through_a_10_nm_film_percent": 8, "width_of_hyperbolic_range_eV": 0.0, "absorption_of_a_small_sphere_in_water_um2_per_um3": {"400 to 700 nm": 6.6, "700 to 1350 nm": 1.9}, "mean_interband_ε2_from_800_to_2500_nm": 59}, "structure": {"cell": {"a": 4.998, "c": 3.532}, "sites": [["V", "1a", 0, 0, 0], ["Mo", "1c", 0.5, 0.5, 0], ["Co", "2f", 0, 0.5, 0], ["Co", "4k", 0.2471, 0.2471, 0.5]], "relaxed_in": "r²SCAN", "starting_structure": "a calculated one from the Alexandria database"}, "ground_state": {"method": "r²SCAN", "program": "dft", "energy_above_hull_meV_per_atom": 125, "magnetic_order": "ferrimagnetic"}, "notes_on_the_results": {"notes": ["The free electrons' plasma energy is 3.60 eV (3.6 across c and 3.7 along c). The mean ε₁ first rises through zero at 0.45 eV, but with an ε₂ of 44 that is too damped to count as a plasmon. The lowest zero that is sharp, or has little loss, is the plasmon at 13.45 eV.", "Up to 8 eV, the mean ε₂ of the transitions between bands has a local peak of 72 at 1.2 eV. It is already over 1 at 0.3 eV, the lowest energy that is looked at, so no onset is given. A clear window, in which it stays under 1 just above the plasmon, is looked for only where the plasmon lies under 5 eV.", "The absorption of a small sphere of it in water has no strong, clear peak between 0.5 and 5 eV, but rises to 58 μm² per μm³ by 5 eV. The sphere's plasmon needs ε₁ near −3.5 and a small ε₂."]}, "run_times": {"this_property": ["r²SCAN single point with independent-particle optics (8 atoms, 980 k-points, 490-point k-mesh for the optics, 137 bands, k·p interpolation between the k-points, spin-polarised): 2.9 min on 4 vCPUs (AMD EPYC)."]}}